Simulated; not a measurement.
{"formula": "YNiSb", "space_group": "F-43m", "property": "the band gap in LAK, TASK, mTASK or HLE17, semilocal stand-ins for a hybrid", "method": {"name": "a meta-GGA made for gaps, starting from the crystal as relaxed in r²SCAN", "program": "VASP 6.6.1", "settings": {"functional": "mTASK"}, "run_in": "mTASK", "in_general": "Each meta-GGA is self-consistent on the ground state's structure and magnetic order, without spin–orbit coupling. In our tests against measured gaps, mean errors for s–p semiconductors and wide-gap insulators were: TASK +0.1 and −0.5 eV, mTASK +0.4 and +0.5, LAK −0.2 and −2.4, HLE17 −0.3 and −1.7, and r²SCAN −0.6 and −2.5. All were low for oxides with empty d shells, and TASK averaged −0.7 in oxides and fluorides. VASP gives the levels, and our own scripts find the band edges. Any check in GPAW calls Libxc through a wrapper of our own for LAK and HLE17, and makes some of its PAW files afresh."}, "structure": {"cell": {"a": 6.33}, "sites": [["Y", "4a", 0, 0, 0], ["Ni", "4c", 0.25, 0.25, 0.25], ["Sb", "4b", 0.5, 0.5, 0.5]], "relaxed_in": "r²SCAN", "starting_structure": "a measured one from the Crystallography Open Database"}, "values": {"band_gap_in_mTASK_in_eV": 0.59, "excess_of_the_least_direct_gap_over_the_band_gap_in_mTASK_in_eV": 0.85}, "notes_on_the_results": {"notes": ["Band gap in mTASK, by VASP, on the structure that r²SCAN gave: 0.59 eV, indirect, from Γ to X. The least direct gap is 1.45 eV, at a point near k = (0.09, 0.04, 0). Here k is in the reciprocal axes of the conventional cell.", "Band gap in r²SCAN itself, by our DFT code in the ground state: 0.40 eV, indirect, from Γ to X."]}, "run_times": {"this_calculation": ["VASP, mTASK ground state and band-edge search (3 atoms, 7×7×7 k-mesh): 2.6 min on 16 vCPUs (AMD EPYC)."]}}